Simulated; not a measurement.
{"formula": "Ba4AlNbO8", "space_group": "Cmmm", "property": "band gap", "method": {"name": "HSE06, without phonons or spin–orbit coupling, but for the values that name the coupling", "program": "dft"}, "notes": ["Coordinates of k are in the reciprocal axes of the conventional cell."], "structure": {"cell": {"a": 5.666, "b": 13.356, "c": 5.657}, "sites": [["Ba", "4i", 0, 0.3518, 0], ["Ba", "4j", 0, 0.1442, 0.5], ["Al", "2a", 0, 0, 0], ["Nb", "2c", 0.5, 0, 0.5], ["O", "4i", 0, 0.1443, 0], ["O", "4j", 0, 0.349, 0.5], ["O", "8o", 0.2504, 0, 0.2502]], "relaxed_in": "r²SCAN", "starting_structure": "a calculated one, made by putting other elements into a structure from the Materials Project or the Crystallography Open Database and relaxing it with the learned potential PET-OMat"}, "values": {"band_gap_eV": 4.13, "gap_type": "indirect, but nearly direct", "valence_top_at": "zone-boundary point k = (0, 1, 0)", "conduction_bottom_at": "zone-boundary point k = (0, 0, 0.5)", "least_direct_gap_eV": 4.16, "least_direct_gap_at": "zone-boundary point k = (0, 1, 0)", "band_gap_with_spin_orbit_eV": 4.13}, "ground_state": {"method": "r²SCAN", "program": "dft", "energy_above_hull_meV_per_atom": 20, "band_gap_eV": 3.12, "magnetic_order": "none"}, "notes_on_the_results": {"notes": ["Spin–orbit coupling doesn't change the gap in r²SCAN on this structure, and so is taken not to change HSE06's.", "The remaining notes are on the crystal's structure and ground state.", "The crystal lies 20 meV per atom above another structure of this formula, one built by analogy with a form of Sr₄AlNbO₈, in space group P2_1/c."], "on_the_method": {"known_error": "In our tests on 35 oxides of early transition metals to which it gave over 4 eV, HSE06's gap was always wider than the measured one, mostly an edge of absorption, by 1.0 eV on average."}}, "run_times": {"this_property": ["HSE06 single point with band energies (14 atoms, 36 k-points, bands at 3 k-points): 9 s on 16 vCPUs (AMD EPYC).", "r²SCAN+SOC single point with band energies (14 atoms, 48 k-points, with a search for the band edges over many further k-points): 13 s on 16 vCPUs (AMD EPYC).", "Together these used 5.9 vCPU-minutes.", "Of these, the runs added for a study of the band edges with spin–orbit coupling (methods run: r²SCAN+SOC) used 3.5 vCPU-minutes.", "A calculation may also rest on runs that weren't added for it."]}}